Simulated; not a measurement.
{"formula": "WFeNi14", "space_group": "P4/mmm", "property": "electric field gradients and quadrupole couplings", "method": {"name": "r²SCAN", "program": "our DFT code", "known_error": "In our tests on 74 crystals, none a known magnet or with a U, 83 quadrupole couplings lay typically 10% from the measured ones, but small ones can be far off, and in four salts with nearly degenerate d orbitals Fe's Mössbauer splittings were mostly 1.6 to 3 times too large."}, "notes": ["The gradients are for atoms at rest. Vzz is the tensor's principal value of largest size. A coupling is the size of eQVzz/h, for the isotope's tabulated quadrupole moment Q (Stone, IAEA, INDC(NDS)-0833, 2021). A site's number counts its element's sites in the structure's order.", "Spin–orbit coupling is left out, which can move the gradients at and beside W. In our tests it moved some heavy elements' by next to nothing, and Bi's in Bi₂Se₃ by over half.", "We haven't compared a gradient at W with measurement, so the known error doesn't cover it.", "The gradients are those of the magnetic state, whose order, uneven filling of the orbitals or slight distortion can give a site a gradient or an asymmetry that the structure's symmetry forbids. Where it makes a site's atoms differ, the largest is given. An NQR line leaves out the hyperfine field of that order, which would split it.", "The remaining notes are on the crystal's structure and ground state.", "r²SCAN puts the magnetic metals Cr, Fe and Co too low in energy beside many of their compounds, so one that has been made can seem unstable, most of all where that element is among its competing phases.", "r²SCAN can give a metal moments that are too large, or that the real one lacks, and can choose the wrong order."], "caution": "Some of these results are doubtful; see the notes after them.", "values": {"sites": {"W": {"Vzz_1e21_V_per_m2": -2.23, "asymmetry": 0.0}, "Fe": {"Vzz_1e21_V_per_m2": -0.77, "asymmetry": 0.0}, "Ni1": {"Vzz_1e21_V_per_m2": -2.01, "asymmetry": 0.0, "Vzz_axis": "along c", "isotope": "61Ni", "quadrupole_coupling_size_MHz": 7.86, "highest_NQR_line_MHz": 3.93}, "Ni2": {"Vzz_1e21_V_per_m2": -2.77, "asymmetry": 0.0, "Vzz_axis": "along c", "isotope": "61Ni", "quadrupole_coupling_size_MHz": 10.9, "highest_NQR_line_MHz": 5.43}, "Ni3": {"Vzz_1e21_V_per_m2": -1.94, "asymmetry": 0.03, "Vzz_axis": "at right angles to c (towards a neighbouring Ni)", "isotope": "61Ni", "quadrupole_coupling_size_MHz": 7.61, "highest_NQR_line_MHz": 3.81}, "Ni4": {"Vzz_1e21_V_per_m2": 1.74, "asymmetry": 0.72, "Vzz_axis": "at right angles to c (towards a neighbouring W)", "isotope": "61Ni", "quadrupole_coupling_size_MHz": 6.82, "highest_NQR_line_MHz": 3.69}, "Ni5": {"Vzz_1e21_V_per_m2": -0.84, "asymmetry": 0.52, "Vzz_axis": "along its bonds to Ni and W", "isotope": "61Ni", "quadrupole_coupling_size_MHz": 3.28, "highest_NQR_line_MHz": 1.71}}}, "structure": {"cell": {"a": 4.99, "c": 7.007}, "sites": [["W", "1a", 0, 0, 0], ["Fe", "1c", 0.5, 0.5, 0], ["Ni", "1b", 0, 0, 0.5], ["Ni", "1d", 0.5, 0.5, 0.5], ["Ni", "2e", 0, 0.5, 0.5], ["Ni", "2f", 0, 0.5, 0], ["Ni", "8r", 0.2513, 0.2513, 0.253]], "relaxed_in": "r²SCAN", "starting_structure": "a calculated one from the Alexandria database"}, "ground_state": {"method": "r²SCAN", "program": "our DFT code", "energy_above_hull_meV_per_atom": 43, "magnetic_order": "ferromagnetic"}, "notes_on_the_results": {"notes": ["By Löwdin's projections, Ni1's d orbitals hold 8.78 electrons, and dxy + dx²−y² − (dxz + dyz)/2 − dz² is −0.07, with z along the axis of Vzz; Ni2's d orbitals hold 8.84 electrons, and dxy + dx²−y² − (dxz + dyz)/2 − dz² is −0.11, with z along the axis of Vzz; Ni3's d orbitals hold 8.80 electrons, and dxy + dx²−y² − (dxz + dyz)/2 − dz² is −0.05, with z along the axis of Vzz. These counts move charge from anions to cations, so they compare only between sites with like neighbours, and to about 0.03 electron. A positive imbalance makes Vzz more positive, but uneven p orbitals, which aren't counted, often outweigh it.", "The gradient at Ni1, Ni2, Ni3, Ni4 and Ni5 is less sure than the known error says. In our repeats of gradients over 0.3 × 10²¹ V/m² that passed our other checks, our DFT code's and VASP's sizes differed by over a quarter at 17 of 48 sites of Ni and 12 of 44 of Ir, against 4% of all others.", "At W and Fe, a coarser mesh of k-points may change the gradient by up to a quarter, or by 0.04 × 10²¹ V/m² where it is small."]}, "run_times": {"this_property": ["Our DFT code, r²SCAN single point with electric field gradients, 2 runs (16 atoms, spin-polarised): 89 s (490 k-points) and 2.0 min (1,134 k-points) on 16 vCPUs (Intel Xeon).", "Our DFT code, r²SCAN single point (16 atoms, 1,210 k-points, spin-polarised): 3.6 min on 16 vCPUs (Intel Xeon).", "Together these used 1.9 vCPU-hours."]}}